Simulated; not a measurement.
{"material": "amorphous SiO₂/largely crystalline HfO₂ with an oxide layer of 75% V and 25% Mg", "family": "dipole layers between amorphous silica and largely crystalline hafnia", "design": {"dopant": "Mg", "codopant": "V", "share": 75}, "added_cations_1e14_per_cm2": {"Mg": 1.81, "V": 5.44}, "method": "Learned potentials made this structure. NEP89 quenched the two films, and PET-MAD relaxed them, and then, with every mass set to 25 u, melted the middle of the stack at 5000 K, held it at 3200 K for 4.5 ps, cooled it to 1400 K in 9 ps and then to 100 K, and relaxed it. r²SCAN at 500 eV (PAW, Γ point, dipole correction) then relaxed it for up to 12 steps, towards 0.12 eV/Å. Atoms tagged 0 stayed where the potentials put them, and those tagged 2 moved as one body. The undoped stacks' and crystalline oxides' values were calculated beforehand in the DFT code, with the same PAW files. A threshold shift is the vacuum step of a blank, which is the same stack with a layer of HfO₂, less this stack's.", "check_against_measurements": "This method missed its check: for six elements, differences between mean shifts were 0.32 V off, where 0.25 was allowed and predicting no change gives 0.44. That supports a large change's direction, and not its size. The other quantities are unchecked. No measured shift was compared for V.", "limits": "There is no silicon channel, gate metal or fixed charge, and the layer was put at the interface by hand. The potentials have no explicit long-range electrostatics. PET-MAD's energies favour large dipoles more than r²SCAN's do, so it probably exaggerates differences between layers. The slab's free faces can set its gap. The melt's height is fixed by an assumed volume for each oxide, which the added thickness mostly repeats.", "note": "This is one small glass. Its step scatters from glass to glass by 0.6 to 1.2 V, depending on the layer, so only the mean of many is a prediction. A state's shares are as the DFT code divides it among the atoms, and another division would give other shares.", "zero_of_the_shifts": "The blank only adds HfO₂ to HfO₂, which should shift nothing, yet its vacuum step lies 0.26 ± 0.05 V from that of the stack with no layer, for an unknown cause. So the zero of these shifts is unsure by about that much, and those from the blank were mostly more negative than the measured ones. This layer's mean shift is negative from the blank and positive from the stack with no layer, so the calculation doesn't show which way it moves a threshold.", "threshold_shift_of_all_cells_V": {"mean": -0.154, "standard_error": 0.07, "cells": 122, "mean_from_the_stack_with_no_layer": 0.121}, "left_out_of_the_mean_because": "the gap was under 0.2 eV", "r2SCAN": {"vacuum_step_hafnia_less_silica_eV": 1.17, "slab_gap_eV": 0.056, "highest_filled_state_shares": {"Si": 0.0, "O": 0.95, "Hf": 0.05, "V": 0.0, "Mg": 0.0}, "lowest_empty_state_shares": {"Si": 0.02, "O": 0.28, "Hf": 0.0, "V": 0.7, "Mg": 0.0}, "threshold_shift_V": -2.437, "largest_force_left_eV_per_angstrom": 0.11, "dopants": {"Mg": {"effective_coordination_number": 3.81, "oxygen_bond_angstrom": 1.979, "share_of_its_oxygens_on_Si": 0.12, "share_of_its_oxygens_on_Hf": 0.62}, "V": {"effective_coordination_number": 4.11, "oxygen_bond_angstrom": 1.733, "share_of_its_oxygens_on_Si": 0.42, "share_of_its_oxygens_on_Hf": 0.38}}, "Si_O_Si_bridges": 41, "oxygens_on_one_Si": 14, "O_O_bonds": 0}, "structure_from_the_learned_potentials": {"cell_angstrom": [10.5, 10.5, 30.0], "elements": "Si O Si O O O O O O Si O O Si O O O Si O O O Si O O O Si O O O O O Si O Si Si Si Si Si Si O O O O O Si Si O O O Si O O Si O Si Si O O Si O Si O O O O Si O O O O O Si O O O O Hf O O O O Hf O O Hf O Hf Hf O O O O O Hf O Hf O Hf O Hf Hf Hf O Hf O Hf O Hf O Hf O O Hf O O Hf O Hf O O O O O O Hf Hf Hf Hf O O O O Hf O O O O O O O O O Hf O O O O O O O O O O V O O O O O V V O V O Mg O V V Mg O", "tags": "1101011001111011100000001111101011110001110010010010100110011011100100011222211212221212111121121112121222112221121122111211122112222222111122121111111111111111111111111", "positions_angstrom": [[7.806, 6.482, 14.8], [8.548, 5.138, 15.134], [9.562, 9.841, 6.74], [10.199, 8.472, 11.954], [8.583, 8.67, 6.132], [0.094, 3.239, 16.831], [4.49, 1.246, 14.817], [3.155, 3.699, 8.295], [9.185, 4.072, 6.035], [3.361, 5.472, 11.736], [5.882, 0.303, 11.529], [10.37, 0.442, 10.673], [8.221, 8.248, 9.734], [2.905, 9.26, 8.028], [3.084, 0.579, 10.034], [5.874, 3.352, 10.2], [3.011, 9.469, 9.592], [1.441, 1.63, 7.731], [7.373, 2.01, 6.214], [2.531, 6.176, 7.745], [7.741, 3.559, 6.666], [5.068, 5.57, 8.025], [2.299, 7.861, 5.804], [6.284, 1.317, 8.486], [0.451, 1.905, 11.135], [1.254, 2.707, 9.984], [9.766, 8.645, 9.418], [3.445, 5.693, 10.128], [5.51, 9.244, 18.959], [8.574, 0.166, 7.757], [8.636, 0.665, 14.315], [7.752, 3.458, 8.322], [5.024, 9.431, 11.623], [6.971, 2.5, 9.372], [5.332, 3.306, 11.713], [7.513, 0.41, 11.346], [7.122, 0.737, 7.23], [2.515, 6.272, 6.127], [0.587, 4.054, 7.75], [5.754, 8.28, 12.433], [6.309, 2.583, 12.749], [4.394, 8.884, 10.218], [2.121, 0.061, 5.826], [1.067, 1.28, 6.162], [9.282, 7.113, 12.154], [4.037, 5.784, 5.65], [10.129, 0.573, 5.827], [1.697, 8.966, 10.37], [3.575, 5.255, 8.579], [0.416, 9.106, 7.252], [8.486, 7.277, 13.523], [7.108, 8.424, 6.831], [10.184, 5.766, 12.223], [5.492, 5.781, 6.464], [1.964, 9.177, 6.702], [7.687, 9.546, 10.52], [8.325, 0.407, 12.732], [1.657, 3.068, 8.467], [7.347, 8.009, 8.39], [0.51, 4.436, 12.59], [8.304, 7.028, 10.816], [6.373, 9.893, 6.671], [3.446, 6.746, 12.725], [2.014, 4.617, 11.99], [0.133, 9.294, 10.624], [0.985, 2.749, 5.453], [1.237, 5.369, 5.579], [7.889, 1.737, 10.479], [6.233, 7.219, 6.198], [6.572, 4.59, 6.138], [0.334, 4.105, 6.15], [9.273, 9.947, 15.092], [9.118, 7.209, 18.858], [2.307, 8.209, 22.727], [0.544, 3.276, 24.542], [4.056, 7.095, 23.014], [5.801, 5.689, 22.528], [0.63, 1.498, 20.661], [3.993, 1.512, 20.881], [7.56, 0.469, 24.479], [5.765, 0.202, 20.443], [4.052, 3.28, 24.54], [0.55, 0.466, 24.485], [4.049, 1.844, 23.015], [7.533, 9.549, 20.666], [0.556, 7.092, 23.02], [9.371, 5.655, 20.304], [7.547, 3.278, 24.538], [9.096, 4.223, 18.788], [2.207, 3.636, 19.091], [0.631, 5.649, 18.835], [7.226, 1.1, 15.012], [9.298, 4.428, 24.115], [9.655, 1.922, 14.476], [5.759, 5.466, 20.454], [2.294, 0.432, 22.53], [9.275, 0.189, 20.255], [5.747, 3.531, 15.118], [7.48, 2.877, 19.26], [2.297, 4.427, 24.115], [2.275, 0.117, 20.22], [5.799, 2.96, 22.72], [9.2, 8.802, 16.695], [4.048, 5.719, 24.481], [0.545, 1.842, 23.013], [4.062, 8.527, 24.542], [7.34, 8.121, 19.271], [0.593, 6.887, 20.919], [5.8, 4.429, 24.109], [7.555, 8.528, 24.54], [5.806, 8.212, 22.718], [0.946, 7.668, 18.865], [3.953, 2.416, 11.788], [9.298, 5.688, 22.534], [2.121, 5.289, 20.381], [7.505, 4.361, 20.64], [9.308, 9.68, 24.111], [9.309, 8.21, 22.727], [5.697, 4.085, 18.883], [4.179, 3.029, 17.158], [8.474, 9.67, 18.308], [0.56, 8.525, 24.547], [0.317, 4.186, 20.828], [4.037, 2.796, 19.262], [0.294, 3.071, 19.163], [7.551, 1.844, 23.009], [5.808, 9.677, 24.11], [7.542, 6.856, 20.878], [0.435, 9.523, 19.936], [5.803, 0.435, 22.528], [7.546, 5.721, 24.487], [7.555, 7.095, 23.014], [4.052, 0.469, 24.484], [2.297, 2.956, 22.73], [9.304, 0.435, 22.524], [2.292, 5.684, 22.532], [2.84, 6.715, 19.042], [5.814, 1.569, 19.001], [4.217, 6.988, 20.968], [7.86, 7.498, 16.077], [0.55, 5.717, 24.492], [2.307, 9.678, 24.116], [7.544, 1.552, 20.886], [9.298, 2.962, 22.722], [0.748, 4.113, 14.164], [4.763, 4.729, 12.142], [2.688, 9.005, 18.88], [3.7, 10.047, 12.453], [1.766, 1.724, 15.416], [7.313, 3.326, 17.164], [1.535, 1.335, 12.274], [0.498, 8.229, 17.023], [5.876, 2.05, 14.43], [4.443, 8.224, 14.827], [10.233, 3.123, 11.922], [5.526, 5.567, 16.7], [6.243, 6.292, 14.23], [9.225, 1.692, 18.927], [4.924, 7.272, 13.678], [5.675, 4.018, 16.96], [2.782, 1.141, 18.561], [0.487, 2.734, 15.256], [4.007, 4.371, 20.67], [3.307, 1.386, 16.58], [3.997, 9.472, 20.824], [3.098, 0.972, 11.72], [4.116, 8.126, 19.565], [8.925, 4.402, 16.824], [5.672, 6.895, 19.019]]}, "structure_after_r2SCAN": {"cell_angstrom": [10.5, 10.5, 30.0], "elements": "Si O Si O O O O O O Si O O Si O O O Si O O O Si O O O Si O O O O O Si O Si Si Si Si Si Si O O O O O Si Si O O O Si O O Si O Si Si O O Si O Si O O O O Si O O O O O Si O O O O Hf O O O O Hf O O Hf O Hf Hf O O O O O Hf O Hf O Hf O Hf Hf Hf O Hf O Hf O Hf O Hf O O Hf O O Hf O Hf O O O O O O Hf Hf Hf Hf O O O O Hf O O O O O O O O O Hf O O O O O O O O O O V O O O O O V V O V O Mg O V V Mg O", "tags": "1101011001111011100000001111101011110001110010010010100110011011100100011222211212221212111121121112121222112221121122111211122112222222111122121111111111111111111111111", "positions_angstrom": [[7.674, 6.65, 14.78], [8.426, 5.325, 15.156], [9.562, 9.841, 6.74], [10.136, 8.552, 11.951], [8.583, 8.67, 6.132], [-0.233, 3.496, 16.864], [4.164, 1.454, 14.862], [3.155, 3.699, 8.295], [9.185, 4.072, 6.035], [3.282, 5.551, 11.724], [5.787, 0.388, 11.472], [10.335, 0.52, 10.702], [8.176, 8.323, 9.751], [2.905, 9.26, 8.028], [3.001, 0.612, 10.018], [5.862, 3.414, 10.187], [2.958, 9.501, 9.598], [1.441, 1.63, 7.731], [7.373, 2.01, 6.214], [2.531, 6.176, 7.745], [7.741, 3.559, 6.666], [5.068, 5.57, 8.025], [2.299, 7.861, 5.804], [6.284, 1.317, 8.486], [0.405, 1.99, 11.153], [1.227, 2.744, 9.978], [9.707, 8.755, 9.415], [3.389, 5.715, 10.105], [5.123, 9.636, 19.021], [8.574, 0.166, 7.757], [8.383, 0.815, 14.394], [7.752, 3.458, 8.322], [4.95, 9.51, 11.632], [6.943, 2.523, 9.381], [5.259, 3.396, 11.688], [7.428, 0.472, 11.381], [7.122, 0.737, 7.23], [2.515, 6.272, 6.127], [0.587, 4.054, 7.75], [5.683, 8.403, 12.48], [6.122, 2.653, 12.789], [4.33, 8.922, 10.237], [2.121, 0.061, 5.826], [1.067, 1.28, 6.162], [9.211, 7.2, 12.158], [4.037, 5.784, 5.65], [10.129, 0.573, 5.827], [1.627, 9.006, 10.342], [3.575, 5.255, 8.579], [0.416, 9.106, 7.252], [8.374, 7.398, 13.486], [7.108, 8.424, 6.831], [10.111, 5.857, 12.208], [5.492, 5.781, 6.464], [1.964, 9.177, 6.702], [7.62, 9.618, 10.528], [8.18, 0.481, 12.79], [1.657, 3.068, 8.467], [7.347, 8.009, 8.39], [0.429, 4.534, 12.602], [8.258, 7.096, 10.805], [6.373, 9.893, 6.671], [3.357, 6.865, 12.652], [1.939, 4.702, 12.002], [0.079, 9.374, 10.635], [0.985, 2.749, 5.453], [1.237, 5.369, 5.579], [7.851, 1.784, 10.502], [6.233, 7.219, 6.198], [6.572, 4.59, 6.138], [0.334, 4.105, 6.15], [9.024, 10.134, 15.209], [8.643, 7.539, 18.781], [1.901, 8.572, 22.777], [0.138, 3.638, 24.592], [3.65, 7.458, 23.064], [5.395, 6.052, 22.578], [0.246, 1.864, 20.741], [3.589, 1.884, 20.916], [7.154, 0.832, 24.529], [5.373, 0.583, 20.503], [3.646, 3.642, 24.591], [0.144, 0.83, 24.535], [3.643, 2.207, 23.066], [7.137, 9.913, 20.741], [0.15, 7.455, 23.071], [8.988, 6.024, 20.331], [7.142, 3.641, 24.588], [8.755, 4.545, 18.856], [1.815, 4.026, 19.13], [0.235, 6.056, 18.895], [6.92, 1.185, 15.012], [8.892, 4.791, 24.166], [9.327, 2.139, 14.524], [5.368, 5.834, 20.504], [1.888, 0.795, 22.581], [8.87, 0.534, 20.328], [5.521, 3.675, 15.164], [7.103, 3.225, 19.317], [1.892, 4.79, 24.166], [1.892, 0.482, 20.305], [5.394, 3.323, 22.771], [8.844, 9.005, 16.843], [3.642, 6.082, 24.532], [0.14, 2.205, 23.064], [3.656, 8.89, 24.592], [6.923, 8.499, 19.348], [0.17, 7.263, 20.962], [5.395, 4.792, 24.16], [7.149, 8.891, 24.59], [5.4, 8.575, 22.769], [0.609, 8.059, 18.953], [3.853, 2.538, 11.604], [8.893, 6.051, 22.585], [1.73, 5.654, 20.442], [7.103, 4.724, 20.665], [8.903, 10.043, 24.162], [8.903, 8.573, 22.777], [5.302, 4.479, 18.884], [3.813, 3.341, 17.157], [8.078, 10.013, 18.364], [0.154, 8.888, 24.598], [-0.066, 4.56, 20.884], [3.638, 3.168, 19.305], [-0.065, 3.382, 19.278], [7.145, 2.207, 23.06], [5.402, 10.04, 24.161], [7.15, 7.216, 20.91], [0.046, 9.892, 20.02], [5.397, 0.798, 22.578], [7.141, 6.084, 24.538], [7.15, 7.458, 23.065], [3.646, 0.832, 24.534], [1.891, 3.319, 22.78], [8.898, 0.798, 22.574], [1.886, 6.047, 22.582], [2.462, 7.086, 19.11], [5.416, 1.955, 19.047], [3.819, 7.343, 21.017], [7.604, 7.708, 15.989], [0.144, 6.08, 24.543], [1.901, 10.041, 24.166], [7.135, 1.911, 20.928], [8.892, 3.325, 22.772], [0.599, 4.241, 14.175], [4.689, 4.819, 12.12], [2.312, 9.392, 18.949], [3.624, 10.146, 12.441], [1.391, 1.882, 15.506], [6.972, 3.653, 17.217], [1.504, 1.443, 12.288], [0.177, 8.567, 17.103], [5.591, 2.198, 14.488], [4.323, 8.281, 14.831], [10.179, 3.218, 11.898], [5.172, 5.83, 16.584], [6.139, 6.376, 14.159], [8.836, 2.031, 18.999], [4.811, 7.349, 13.672], [5.32, 4.313, 17.017], [2.375, 1.516, 18.627], [0.162, 2.939, 15.32], [3.628, 4.732, 20.704], [2.957, 1.658, 16.684], [3.616, 9.83, 20.894], [3.045, 1.07, 11.692], [3.735, 8.486, 19.634], [8.621, 4.692, 16.914], [5.252, 7.269, 19.054]]}, "run_times": ["melt and quench of 2 cells with the learned potential PET-MAD, 64 runs (169 atoms): 4,422 to 5,879 s each on 4 vCPUs (AMD EPYC).", "r²SCAN relaxation, 128 runs (169 atoms): 109 to 1,428 s each on 16 vCPUs (AMD EPYC, Intel Xeon).", "HSE06 single point, 4 runs (169 atoms): 686 to 1,022 s each on 16 vCPUs (AMD EPYC)."]}